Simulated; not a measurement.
{"material": "amorphous SiO₂/largely crystalline HfO₂ with an oxide layer of U", "family": "dipole layers between amorphous silica and largely crystalline hafnia", "design": {"dopant": "U", "codopant": null, "share": 50}, "added_cations_1e14_per_cm2": {"U": 7.26}, "method": "Learned potentials made this structure. NEP89 quenched the two films, and PET-MAD relaxed them, and then, with every mass set to 25 u, melted the middle of the stack at 5000 K, held it at 3200 K for 4.5 ps, cooled it to 1400 K in 9 ps and then to 100 K, and relaxed it. r²SCAN at 500 eV (PAW, Γ point, dipole correction) then relaxed it for up to 12 steps, towards 0.12 eV/Å. Atoms tagged 0 stayed where the potentials put them, and those tagged 2 moved as one body. The undoped stacks' and crystalline oxides' values were calculated beforehand in the DFT code, with the same PAW files. A threshold shift is the vacuum step of a blank, which is the same stack with a layer of HfO₂, less this stack's.", "check_against_measurements": "This method missed its check: for six elements, differences between mean shifts were 0.32 V off, where 0.25 was allowed and predicting no change gives 0.44. That supports a large change's direction, and not its size. The other quantities are unchecked. No measured shift was compared for U.", "limits": "There is no silicon channel, gate metal or fixed charge, and the layer was put at the interface by hand. The potentials have no explicit long-range electrostatics. PET-MAD's energies favour large dipoles more than r²SCAN's do, so it probably exaggerates differences between layers. The slab's free faces can set its gap. The melt's height is fixed by an assumed volume for each oxide, which the added thickness mostly repeats.", "note": "This is one small glass. Its step scatters from glass to glass by 0.6 to 1.2 V, depending on the layer, so only the mean of many is a prediction. A state's shares are as the DFT code divides it among the atoms, and another division would give other shares.", "zero_of_the_shifts": "The blank only adds HfO₂ to HfO₂, which should shift nothing, yet its vacuum step lies 0.26 ± 0.05 V from that of the stack with no layer, for an unknown cause. So the zero of these shifts is unsure by about that much, and those from the blank were mostly more negative than the measured ones.", "threshold_shift_of_all_cells_V": {"mean": -0.264, "standard_error": 0.067, "cells": 119, "mean_from_the_stack_with_no_layer": -0.005}, "r2SCAN": {"vacuum_step_hafnia_less_silica_eV": -0.967, "slab_gap_eV": 1.388, "highest_filled_state_shares": {"Si": 0.0, "O": 0.93, "Hf": 0.05, "U": 0.02}, "lowest_empty_state_shares": {"Si": 0.0, "O": 0.08, "Hf": 0.0, "U": 0.92}, "threshold_shift_V": -1.008, "largest_force_left_eV_per_angstrom": 1.414, "dopants": {"U": {"effective_coordination_number": 4.45, "oxygen_bond_angstrom": 2.01, "share_of_its_oxygens_on_Si": 0.22, "share_of_its_oxygens_on_Hf": 0.5}}, "Si_O_Si_bridges": 38, "oxygens_on_one_Si": 20, "O_O_bonds": 0}, "structure_from_the_learned_potentials": {"cell_angstrom": [10.5, 10.5, 31.0], "elements": "Si Si O O O Si O Si Si O O Si O O Si O O O O O O Si O O Si Si Si Si O O O Si O O O O Si O Si O O O O O Si O O O Si O O Si O Si O O Si O O O Si O Si O O O O O Si O Si O O O O Hf O Hf O Hf O O Hf O Hf Hf O O Hf O O O Hf O Hf O Hf O O O Hf O Hf O Hf Hf O Hf O O O O O O O O O O O O Hf O O O O Hf Hf O O Hf O O O Hf Hf Hf O Hf O O Hf O O O U U U O O O O O O O O O O O O O U O O O U U U O O O U O O O O O", "tags": "01101100010001111011011010111101100111011111110010010011101000001100010021211111222212222112121221111122111221211121212122121212122221222111221111111111111111111111111111111111", "positions_angstrom": [[5.265, 9.789, 6.412], [7.563, 5.76, 9.477], [1.389, 6.128, 13.401], [4.364, 3.748, 6.817], [8.574, 5.103, 10.58], [1.283, 5.683, 11.89], [2.082, 4.79, 7.468], [4.171, 7.804, 8.426], [0.012, 1.104, 7.139], [3.091, 9.661, 12.121], [4.382, 6.175, 8.145], [0.307, 8.926, 6.148], [2.952, 1.602, 7.622], [8.661, 9.771, 16.949], [0.027, 8.267, 10.965], [10.308, 8.636, 15.131], [7.65, 7.357, 12.944], [5.263, 8.869, 7.79], [9.447, 2.555, 10.573], [4.27, 1.394, 16.061], [6.665, 4.502, 8.938], [2.837, 9.43, 10.549], [1.785, 2.922, 9.375], [0.81, 10.486, 6.251], [0.595, 2.037, 18.829], [8.231, 9.89, 6.384], [0.705, 9.998, 15.383], [6.372, 7.3, 11.898], [5.106, 6.381, 12.348], [3.294, 1.611, 13.259], [0.596, 0.721, 8.637], [7.556, 3.128, 15.216], [3.7, 4.476, 13.413], [3.448, 6.298, 5.776], [4.139, 8.991, 5.486], [9.916, 8.961, 12.262], [2.418, 0.291, 13.064], [6.877, 2.623, 10.878], [2.056, 1.378, 8.955], [1.312, 8.977, 10.325], [9.258, 8.292, 9.953], [3.146, 5.214, 18.243], [6.678, 6.76, 10.366], [5.445, 0.31, 13.86], [9.827, 4.128, 10.423], [2.756, 5.555, 11.236], [1.498, 8.148, 5.356], [10.365, 4.466, 8.944], [8.15, 1.659, 11.014], [6.758, 9.815, 5.726], [2.825, 8.132, 7.567], [5.884, 3.41, 9.879], [8.307, 6.558, 8.237], [2.994, 7.885, 5.959], [3.845, 8.303, 9.934], [2.936, 0.422, 9.897], [4.148, 5.125, 11.975], [8.932, 0.849, 6.776], [0.406, 6.706, 11.038], [9.318, 9.075, 5.458], [3.603, 5.219, 7.037], [0.397, 2.699, 7.029], [4.455, 2.186, 7.424], [5.073, 0.924, 6.587], [4.838, 4.119, 10.893], [0.389, 4.28, 11.673], [5.297, 2.321, 8.823], [10.45, 8.149, 7.566], [1.056, 3.74, 8.137], [6.371, 8.212, 15.72], [9.045, 8.014, 8.395], [8.076, 9.159, 7.817], [2.058, 5.683, 25.584], [7.975, 4.219, 16.316], [9.053, 5.682, 25.58], [0.146, 8.201, 21.33], [5.704, 7.11, 21.508], [1.897, 5.107, 20.157], [3.295, 6.676, 20.546], [7.474, 6.12, 21.589], [9.046, 2.873, 25.64], [2.052, 0.432, 25.59], [0.304, 1.724, 25.218], [0.308, 0.47, 23.634], [7.486, 0.16, 21.524], [9.06, 9.562, 24.12], [9.058, 0.434, 25.592], [0.304, 3.197, 23.832], [3.805, 6.972, 25.216], [7.54, 2.562, 19.019], [4.017, 9.287, 16.509], [5.555, 8.122, 25.643], [7.315, 3.184, 21.096], [5.551, 0.432, 25.576], [3.619, 3.212, 17.938], [7.313, 0.465, 23.634], [2.056, 4.31, 24.113], [8.683, 4.421, 22.019], [0.868, 6.439, 21.156], [0.326, 0.96, 20.006], [2.22, 5.267, 14.972], [8.836, 7.323, 21.212], [9.051, 4.308, 24.114], [7.291, 5.719, 23.634], [7.009, 4.465, 17.997], [4.235, 2.753, 14.541], [3.114, 3.703, 15.923], [5.548, 4.312, 24.117], [2.058, 2.874, 25.641], [3.582, 3.534, 19.99], [2.055, 8.124, 25.642], [8.705, 1.788, 21.561], [2.383, 1.474, 21.719], [2.088, 8.864, 22.007], [7.31, 8.443, 23.831], [0.055, 8.508, 19.283], [5.551, 5.68, 25.595], [5.497, 9.616, 21.936], [3.793, 0.463, 23.629], [1.02, 0.951, 12.443], [5.556, 9.554, 24.113], [5.548, 2.872, 25.641], [1.948, 3.976, 21.98], [3.806, 8.439, 23.823], [9.888, 2.021, 17.757], [3.8, 1.723, 25.21], [8.001, 9.583, 12.174], [3.802, 3.187, 23.815], [5.625, 4.084, 22.027], [7.305, 6.972, 25.218], [0.308, 8.443, 23.821], [0.31, 5.72, 23.629], [7.298, 3.192, 23.822], [0.621, 2.204, 21.648], [0.308, 6.976, 25.212], [2.057, 9.56, 24.115], [3.81, 5.716, 23.632], [4.051, 2.582, 21.622], [0.536, 5.87, 18.679], [0.661, 3.368, 19.824], [7.301, 1.726, 25.212], [9.06, 8.122, 25.644], [6.151, 10.452, 17.416], [5.485, 3.476, 17.478], [3.235, 10.263, 18.099], [8.174, 0.854, 17.958], [8.275, 8.093, 15.247], [8.764, 3.336, 14.115], [2.48, 7.908, 17.978], [1.013, 6.368, 16.14], [2.877, 9.84, 19.888], [3.748, 6.407, 15.717], [6.183, 8.892, 11.711], [5.916, 1.657, 21.302], [1.028, 3.507, 14.302], [6.15, 3.243, 14.448], [7.54, 1.64, 15.93], [4.774, 8.327, 18.974], [1.958, 1.906, 17.969], [8.829, 6.958, 16.692], [0.419, 7.509, 17.633], [6.079, 6.207, 17.641], [1.137, 9.8, 16.933], [8.558, 1.222, 12.57], [4.095, 8.244, 21.259], [10.322, 2.287, 13.423], [4.297, 7.052, 17.503], [10.379, 0.841, 14.968], [4.278, 1.257, 18.751], [7.776, 10.287, 19.593], [5.776, 10.47, 15.587], [7.23, 4.962, 19.95], [9.124, 9.635, 22.064], [7.836, 9.738, 14.24], [2.031, 10.02, 14.437], [7.944, 0.197, 10.448]]}, "structure_after_r2SCAN": {"cell_angstrom": [10.5, 10.5, 31.0], "elements": "Si Si O O O Si O Si Si O O Si O O Si O O O O O O Si O O Si Si Si Si O O O Si O O O O Si O Si O O O O O Si O O O Si O O Si O Si O O Si O O O Si O Si O O O O O Si O Si O O O O Hf O Hf O Hf O O Hf O Hf Hf O O Hf O O O Hf O Hf O Hf O O O Hf O Hf O Hf Hf O Hf O O O O O O O O O O O O Hf O O O O Hf Hf O O Hf O O O Hf Hf Hf O Hf O O Hf O O O U U U O O O O O O O O O O O O O U O O O U U U O O O U O O O O O", "tags": "01101100010001111011011010111101100111011111110010010011101000001100010021211111222212222112121221111122111221211121212122121212122221222111221111111111111111111111111111111111", "positions_angstrom": [[5.265, 9.789, 6.412], [7.573, 5.752, 9.464], [1.495, 5.994, 13.549], [4.364, 3.748, 6.817], [8.589, 5.113, 10.584], [1.34, 5.65, 12.011], [2.082, 4.79, 7.468], [4.171, 7.804, 8.426], [0.012, 1.104, 7.139], [3.129, 9.577, 12.108], [4.382, 6.175, 8.145], [0.307, 8.926, 6.148], [2.952, 1.602, 7.622], [8.738, 9.633, 16.901], [0.073, 8.262, 10.981], [10.435, 8.524, 15.089], [7.697, 7.371, 12.832], [5.263, 8.869, 7.79], [9.513, 2.57, 10.624], [4.425, 1.343, 16.058], [6.665, 4.502, 8.938], [2.845, 9.422, 10.535], [1.786, 2.922, 9.378], [0.81, 10.486, 6.251], [0.657, 1.878, 18.897], [8.231, 9.89, 6.384], [0.831, 9.893, 15.381], [6.384, 7.325, 11.825], [5.145, 6.405, 12.338], [3.535, 1.504, 13.252], [0.596, 0.721, 8.637], [7.624, 2.993, 15.271], [3.863, 4.484, 13.504], [3.448, 6.298, 5.776], [4.139, 8.991, 5.486], [9.956, 9.001, 12.255], [2.583, 0.225, 13.101], [6.929, 2.583, 10.82], [2.056, 1.378, 8.955], [1.321, 8.979, 10.287], [9.297, 8.229, 9.968], [2.925, 4.903, 18.195], [6.66, 6.758, 10.31], [5.278, -0.339, 13.942], [9.862, 4.153, 10.444], [2.799, 5.485, 11.329], [1.498, 8.148, 5.356], [10.365, 4.466, 8.944], [8.213, 1.647, 10.968], [6.758, 9.815, 5.726], [2.825, 8.132, 7.567], [5.908, 3.397, 9.875], [8.307, 6.558, 8.237], [2.994, 7.885, 5.959], [3.849, 8.29, 9.931], [2.938, 0.424, 9.906], [4.223, 5.11, 12.023], [8.932, 0.849, 6.776], [0.497, 6.734, 11.201], [9.318, 9.075, 5.458], [3.603, 5.219, 7.037], [0.397, 2.699, 7.029], [4.455, 2.186, 7.424], [5.073, 0.924, 6.587], [4.911, 4.095, 10.949], [0.407, 4.295, 11.708], [5.297, 2.321, 8.823], [10.45, 8.149, 7.566], [1.056, 3.74, 8.137], [6.544, 8.11, 15.683], [9.045, 8.014, 8.395], [8.076, 9.159, 7.817], [2.21, 5.568, 25.606], [7.96, 4.15, 16.335], [9.205, 5.568, 25.602], [0.253, 8.166, 21.292], [5.799, 6.977, 21.659], [2.015, 4.971, 20.187], [3.746, 6.308, 20.177], [7.65, 5.971, 21.635], [9.199, 2.758, 25.662], [2.204, 0.317, 25.612], [0.456, 1.609, 25.24], [0.46, 0.356, 23.656], [7.577, 0.024, 21.561], [9.212, 9.446, 24.142], [9.21, 0.319, 25.613], [0.456, 3.082, 23.853], [3.958, 6.857, 25.238], [7.545, 2.482, 18.998], [4.061, 9.191, 16.648], [5.707, 8.007, 25.665], [7.422, 3.05, 21.099], [5.703, 0.317, 25.598], [3.668, 2.896, 17.954], [7.465, 0.35, 23.655], [2.208, 4.195, 24.134], [8.81, 4.291, 22.033], [1.316, 6.548, 21.154], [0.348, 0.865, 20.11], [2.463, 5.297, 15.144], [9.102, 7.099, 21.314], [9.203, 4.193, 24.136], [7.443, 5.604, 23.656], [7.055, 4.354, 18.046], [4.304, 2.714, 14.564], [3.104, 3.566, 15.938], [5.7, 4.197, 24.138], [2.21, 2.759, 25.662], [3.705, 3.412, 19.977], [2.208, 8.009, 25.664], [8.768, 1.66, 21.585], [2.511, 1.384, 21.754], [2.368, 8.776, 22.009], [7.462, 8.328, 23.853], [-0.03, 8.44, 19.267], [5.703, 5.565, 25.616], [5.63, 9.456, 21.972], [3.945, 0.348, 23.65], [1.191, 0.904, 12.476], [5.708, 9.439, 24.135], [5.7, 2.758, 25.662], [2.07, 3.886, 21.986], [3.958, 8.324, 23.845], [9.943, 1.861, 17.825], [3.952, 1.608, 25.232], [8.037, 9.575, 12.09], [3.954, 3.072, 23.837], [5.762, 3.975, 22.039], [7.457, 6.857, 25.24], [0.46, 8.328, 23.843], [0.462, 5.605, 23.651], [7.45, 3.078, 23.843], [0.75, 2.103, 21.711], [0.46, 6.861, 25.234], [2.209, 9.445, 24.136], [3.962, 5.601, 23.654], [4.184, 2.471, 21.63], [0.425, 5.857, 18.778], [0.786, 3.245, 19.832], [7.453, 1.611, 25.234], [9.212, 8.007, 25.665], [6.252, 10.312, 17.489], [5.461, 3.555, 17.457], [3.273, 10.023, 18.224], [8.219, 0.703, 17.961], [8.402, 8.022, 15.105], [8.886, 3.194, 14.231], [2.486, 7.666, 18.174], [1.028, 6.205, 16.24], [2.452, 9.92, 19.84], [3.886, 6.365, 16.004], [6.213, 8.914, 11.619], [6.021, 1.533, 21.326], [1.185, 3.256, 14.165], [6.254, 3.045, 14.434], [7.61, 1.521, 16.013], [4.651, 8.492, 19.32], [1.988, 1.655, 18.001], [8.85, 6.863, 16.582], [0.344, 7.401, 17.642], [6.05, 6.188, 18.033], [1.205, 9.59, 16.94], [8.55, 1.191, 12.54], [4.19, 8.022, 21.372], [10.387, 2.174, 13.388], [4.177, 6.667, 18.057], [10.493, 0.731, 14.952], [4.358, 1.131, 18.804], [7.89, 10.154, 19.608], [5.782, 10.234, 15.656], [7.366, 4.866, 19.991], [9.244, 9.511, 22.068], [7.934, 9.705, 14.199], [2.192, 9.972, 14.485], [8.069, 0.192, 10.37]]}, "run_times": ["melt and quench of 2 cells with the learned potential PET-MAD, 64 runs (176 atoms): 2,322 to 5,152 s each on 4 vCPUs (AMD EPYC, Intel Xeon).", "r²SCAN relaxation, 127 runs (176 atoms): 468 to 9,899 s each on 16 vCPUs (AMD EPYC, Intel Xeon).", "HSE06 single point, 4 runs (176 atoms): 691 to 1,403 s each on 16 vCPUs (AMD EPYC, Intel Xeon)."]}